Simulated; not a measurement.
{"formula": "C4H6N7NaO2", "space_group": "P2_1/c", "property": "band gap under pressure", "method": {"name": "r²SCAN+rVV10, from cells of slightly less and more volume with the shape and atoms relaxed, at 0 K", "program": "dft", "known_error": "In our tests of r²SCAN on nine mostly stiff crystals without moments, the gap's dE/d ln V was on average 1.0 eV from the measured one and its dE/dP 7 meV per GPa, though a soft crystal's error per GPa can be many times that."}, "notes": ["The remaining notes are on the crystal's structure and ground state.", "The gap in r²SCAN+rVV10 is typically 20 to 30% too narrow, by our tests."], "values": {"gap_slope_with_pressure_meV_per_GPa": -85.4, "gap_slope_with_log_volume_eV": 1.79, "least_direct_gap_slope_with_log_volume_eV": 1.65, "hydrostatic_bulk_modulus_GPa": 21.0}, "structure": {"cell": {"a": 7.972, "b": 6.94, "c": 14.892, "beta": 114.51}, "sites": [["Na", "4e", 0.1019, 0.2459, 0.0211], ["C", "4e", 0.2726, 0.1119, 0.87], ["C", "4e", 0.3309, 0.6735, 0.9516], ["C", "4e", 0.3659, 0.0028, 0.7351], ["C", "4e", 0.4754, 0.7356, 0.5356], ["O", "4e", 0.1113, 0.9475, 0.1077], ["O", "4e", 0.3429, 0.1375, 0.6618], ["N", "4e", 0.074, 0.5557, 0.8543], ["N", "4e", 0.1619, 0.6301, 0.9447], ["N", "4e", 0.1846, 0.5544, 0.8092], ["N", "4e", 0.3512, 0.1991, 0.9567], ["N", "4e", 0.3477, 0.6283, 0.8686], ["N", "4e", 0.3915, 0.0951, 0.8283], ["N", "4e", 0.4458, 0.6742, 0.6121], ["H", "4e", 0.1357, 0.5369, 0.6776], ["H", "4e", 0.1328, 0.0606, 0.8349], ["H", "4e", 0.2283, 0.6045, 0.6104], ["H", "4e", 0.2429, 0.5859, 0.2145], ["H", "4e", 0.4584, 0.1389, 0.6507], ["H", "4e", 0.4874, 0.5866, 0.2509]], "relaxed_in": "r²SCAN+rVV10", "starting_structure": "a measured one from the Crystallography Open Database"}, "ground_state": {"method": "r²SCAN+rVV10", "program": "dft", "energy_above_hull_meV_per_atom": 222, "band_gap_eV": 4.12, "magnetic_order": "none"}, "notes_on_the_results": {"notes": ["With 2% less and more volume (steps of 0.02 in ln V), and the shape and atoms relaxed, the pressure changes by +0.46 and −0.38 GPa, which is a bulk modulus of 21.0 GPa. Each 1% of volume changes a by 0.21%, b by 0.65% and c by 0.10%, and the angles too.", "The r²SCAN+rVV10 gap changes by −37 meV when squeezed and by +35 meV when stretched, so dE/d ln V is 1.79 eV and dE/dP is −85.4 meV per GPa.", "The least direct gap changes by −35 meV when squeezed and by +31 meV when stretched, so its dE/d ln V is 1.65 eV and its dE/dP is −78.6 meV per GPa."]}, "run_times": {"this_property": ["r²SCAN+rVV10 relaxation in a fixed cell, 7 runs (80 atoms, 60 k-points): from 55 s (8 steps) to 2.0 min (11 steps) on 16 vCPUs, summing to 10 min.", "r²SCAN+rVV10 single point with band energies, 3 runs (80 atoms, 18 k-points): from 19 s (bands at 28 k-points) to 19 s (bands at 24 k-points) on 16 vCPUs (AMD EPYC), summing to 57 s.", "Together these used 3.0 vCPU-hours."]}}